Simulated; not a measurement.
{"formula": "CuBSe2", "space_group": "I-42d", "property": "point defect", "of": {"defect": "interstitial H"}, "method": {"name": "r²SCAN supercell at one k-point, searched from several starting structures in PBEsol, corrected for its size, and set against HSE06's band edges", "program": "VASP 6.6.1, with our DFT code for the band edges and the permittivity, and pydefect 0.10.1 for the correction", "known_error": "Hydrogen's levels were 0.07 eV from measured ones on average in eight semiconductors; formation energies were 0.5 eV off for Schottky and Frenkel pairs, nearly all in halides, and a like calculation of neutral oxygen vacancies was 0.8 eV off."}, "notes": ["Charges from +1 to −1 were calculated, in a supercell of 48 atoms whose images lie 9.7 Å apart. There, at one mean-value k-point, away from Γ, VASP relaxed eleven defect structures with PBEsol, and then, with r²SCAN, the best at each charge that the defect held. A relaxation stops, often at its first step in the second functional, once it is predicted to gain under 4 meV more in the first or 8 meV in the second, and that gain is counted. One that runs out of steps may have up to 50 meV left. The size correction (after Kumagai and Oba) uses a static permittivity of 9.9.", "H₂ is taken as no richer than at 1000 K and 1 bar, and all else is at 0 K.", "Only its likeliest places were calculated, so a lower one may have been missed. Only the nearest neighbours are listed, so longer bonds may be left out.", "The remaining notes are on the crystal's structure and ground state.", "r²SCAN puts Cu's and Ag's filled d levels too high, so such a compound's gap is typically 0.6 to 1.1 eV too narrow, and can close."], "structure": {"cell": {"a": 5.287, "c": 9.67}, "sites": [["Cu", "4a", 0, 0, 0], ["B", "4b", 0, 0, 0.5], ["Se", "8d", 0.2963, 0.25, 0.125]], "relaxed_in": "r²SCAN", "starting_structure": "a calculated one from the Materials Project"}, "values": {"host_band_gap_eV": 2.39, "stable_charges": [1, -1], "transition_levels": [{"charges": "+1/-1", "above_valence_band_eV": 0.52, "below_conduction_band_eV": 1.87}], "formation_energy_with_fermi_level_at_valence_band_top_eV": {"+1": 1.5, "-1": 2.54}, "formation_energy_with_fermi_level_in_mid_gap_eV": 1.35, "growth_for_these_energies": {"favours_the_defect": "most", "chemical_potentials_from_elements_at_0_K_eV": {"H": -0.71}, "in_equilibrium_with": ["H₂ gas at 1000 K and 1 bar"]}}, "ground_state": {"method": "r²SCAN", "program": "our DFT code", "energy_above_hull_meV_per_atom": 42, "magnetic_order": "none"}, "notes_on_the_results": {"notes": ["Aligned by the mean electrostatic potential, HSE06's valence-band top lies 0.58 eV below r²SCAN's, and its conduction-band bottom 0.10 eV above r²SCAN's, whose gap is 1.72 eV with the supercell's settings. Unless it is said below, a deep level stays put while those edges move, so its depth changes by that edge's shift.", "The level (+1/−1) takes more than one electron at once (negative U), and there the charge 0 lies 0.46 eV higher by a hydrogen-like estimate.", "At a charge of +1, it has 1 Se at 1.55 Å and 1 Cu at 1.75 Å. At a charge of −1, it has 1 B at 1.18 Å, and one B atom has moved 1.0 Å towards it."]}, "run_times": {"this_property": ["Our DFT code, r²SCAN single point (8 atoms, 75 k-points): 4 s on 4 vCPUs (AMD EPYC).", "Our DFT code, HSE06 single point with band energies (8 atoms, 75 k-points, bands at 2 k-points): 17 s on 16 vCPUs (AMD EPYC).", "Our DFT code, r²SCAN single point with band energies (8 atoms, 147 k-points, bands at 4 k-points): 13 s on 4 vCPUs (AMD EPYC).", "Our DFT code, r²SCAN DFPT Γ-point phonons, permittivity and Born charges with their ground state (8 atoms, 5×5×5 k-mesh, 5×5×5 k-mesh for the density and further k-points of its own for the field's response): 31 s on 16 vCPUs (Intel Xeon).", "pydefect, finite-size charge corrections, 11 runs: 2 s each on 4 vCPUs (Intel Xeon), summing to 22 s.", "Its runs, timed or not, include those on the perfect crystal, and any on an element, but not those behind its hull of competing phases."]}}